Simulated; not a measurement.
{"formula": "Ba2CuIn7", "space_group": "P-4m2", "property": "optical response and colour of a metal", "method": {"name": "r²SCAN", "program": "dft", "known_error": "In our tests on 21 metals, its reflectance near 633 nm missed the measured one by 4 percentage points in the median, but by 19 to 28 in copper, TiN and AuAl₂, and in an earlier test by 38 in VN."}, "notes": ["The spectrum is that of independent particles, without local fields or spin–orbit coupling. The free electrons' damping isn't calculated, but taken as 0.1 eV. The transitions between bands are smeared by 0.1 eV, and their lifetimes, which would smooth peaks and dips, are left out.", "A reflectance is a flat surface's at normal incidence, and the colour is that of its mirror reflection in daylight. They and ε are means over polarisations. The film is free-standing and has that mean ε, and the sunlight is AM1.5G. The sphere is far smaller than the wavelength, and a value for a range is a mean over photon energy.", "The lowest plasmon is taken as the first energy at which ε₁ rises through zero with an ε₂ under 2, or under 5 if that zero is sharp. The strongest peak of energy loss can lie far higher. Over 8 eV ε₁ often grazes zero, so the plasmon can be many eV wide, and another zero could have counted. Its energy hasn't been tested against measurement."], "values": {"unscreened_plasma_energy_of_free_electrons_eV": 4.04, "least_unscreened_plasma_energy_over_polarisations_eV": 2.88, "polarisation_of_plasmon_and_onset": "across c", "lowest_plasmon_eV": 10.63, "interband_onset_eV": null, "reflectance_percent": {"450 nm": 61, "550 nm": 57, "633 nm": 59, "650 nm": 60}, "permittivity_at_633_nm": {"ε1": -4.3, "ε2": 22}, "interband_ε2": {"0.5 eV": 62, "0.75 eV": 24, "1 eV": 21, "1.25 eV": 21, "1.5 eV": 27, "2 eV": 21, "3 eV": 13, "5 eV": 4.5}, "plasmonic_quality_−ε1/ε2_at_633_nm": 0.2, "colour_CIELAB": {"L*": 80, "a*": 2, "b*": -3, "C*": 4}, "sunlight_absorbed_by_an_opaque_piece_percent": 39, "daylight_through_a_10_nm_film_percent": 21, "width_of_hyperbolic_range_eV": 0.0, "absorption_of_a_small_sphere_in_water_um2_per_um3": {"400 to 700 nm": 14, "700 to 1350 nm": 5.5}, "mean_interband_ε2_from_800_to_2500_nm": 27}, "structure": {"cell": {"a": 4.883, "c": 11.995}, "sites": [["Ba", "2g", 0, 0.5, 0.2414], ["Cu", "1a", 0, 0, 0], ["In", "1b", 0.5, 0.5, 0], ["In", "1c", 0.5, 0.5, 0.5], ["In", "1d", 0, 0, 0.5], ["In", "2g", 0, 0.5, 0.6411], ["In", "2g", 0, 0.5, 0.8804]], "relaxed_in": "r²SCAN", "starting_structure": "a calculated one from the Alexandria database"}, "ground_state": {"method": "r²SCAN", "program": "dft", "energy_above_hull_meV_per_atom": 59, "magnetic_order": "none"}, "notes_on_the_results": {"notes": ["The free electrons' plasma energy is 4.04 eV (4.5 across c and 2.9 along c). The plasmon is given for light polarised across c, where the crystal conducts best. That polarisation's ε₁ first rises through zero at 1.22 eV, but with an ε₂ of 19 that is too damped to count as a plasmon. The lowest zero that is sharp, or has little loss, is the plasmon at 10.63 eV.", "Up to 8 eV, the mean ε₂ of the transitions between bands has a local peak of 28 at 1.6 eV. For light polarised across c, the ε₂ of the transitions between bands is already over 1 at 0.3 eV, the lowest energy that is looked at, so no onset is given. A clear window, in which it stays under 1 just above the plasmon, is looked for only where the plasmon lies under 5 eV.", "At 633 nm, depending on the polarisation, it reflects 61% across c and 55% along c, a contrast of 6 points.", "The absorption of a small sphere of it in water has no strong, clear peak between 0.5 and 5 eV, but rises to 111 μm² per μm³ by 5 eV. The sphere's plasmon needs ε₁ near −3.5 and a small ε₂.", "From 0.99 eV to 1.22 eV, ε₁ is negative for one polarisation and positive for another. But to count as hyperbolic it has to be larger in size than ε₂ in both, and no such range is 0.05 eV wide. Within that stretch it comes nearest at 1.16 eV, where ε is −3.2 + 19i across c and 4.2 + 25i along c."]}, "run_times": {"this_property": ["r²SCAN single point with independent-particle optics (10 atoms, 200 k-points, 154 bands, k·p interpolation between the k-points): 2.0 min on 4 vCPUs (AMD EPYC)."]}}